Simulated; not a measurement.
{"formula": "MnRh5Zn2", "space_group": "I4/mmm", "property": "orbital make-up of the electronic states", "method": {"name": "r²SCAN, with Löwdin's projections of the states", "program": "our DFT code", "known_error": "In our tests on 61 crystals, our DFT code and VASP agreed within 0.05 eV on a centre and 1 point on a share nine times in ten, but another choice of orbitals often changes a share by 10 to 60% of itself, and typically moves a centre by 0.1 eV, or by 0.3 for an early metal's d and 0.7 for a metal's p."}, "notes": ["Our DFT code projects the states on free atoms' orbitals, made orthogonal by Löwdin's method, and our own script averages over energy, so counts and shares are approximate.", "A shell's centre is the mean energy of the middle 80% of its filled states, over all its element's atoms, and its marks are the means around their 10% and 90% points. Its count includes its share of the bonds, so a formally empty shell has one too.", "In our tests against measurement (in arXiv:1505.05245 and arXiv:2007.11150), r²SCAN put the d states of Zn and Cd 1.6 to 3.2 eV too high.", "Energies are from the Fermi level, and states are counted down to −12 eV, or −17 for Zn 3d. A shell may have gaps between its marks, so its centre is a mean and needn't be a level. Weight in a distant band can pull a mark far out, and the centre too.", "Densities of states are of both spins, and are converged to about 5%, except beside narrow peaks and in dips. Those at the Fermi level are averaged over about 0.1 eV, so beside a steep edge they take in its tail.", "The rest of the states lies in shells that aren't named, such as most elements' outer s, or in no orbital, as between the atoms. Most metals' empty p shells aren't projected on, so their neighbours' counts and shares take in part of that weight.", "The remaining notes are on the crystal's structure and ground state.", "r²SCAN can give a metal moments that are too large, or that the real one lacks, and can choose the wrong order."], "values": {"filled_shells": {"Mn 3d": {"electrons_per_atom": 5.5, "centre_eV": -2.79, "lower_mark_eV": -4.7, "upper_mark_eV": -0.7}, "Rh 4d": {"electrons_per_atom": 8.4, "centre_eV": -2.56, "lower_mark_eV": -4.9, "upper_mark_eV": -0.6}, "Zn 3d": {"electrons_per_atom": 10.0, "centre_eV": -7.09, "lower_mark_eV": -7.5, "upper_mark_eV": -6.2}}, "states_at_the_fermi_level_per_eV_per_atom": 0.82, "mean_states_per_eV_per_atom_in_ranges_from_the_fermi_level": {"−1.5 to 0 eV": 1.27, "−0.3 to 0 eV": 0.84, "0 to 0.3 eV": 0.72, "0 to 1.5 eV": 0.57}, "shares_at_the_fermi_level_percent": {"Rh 4d": 77, "Mn 3d": 10, "Zn 3d": 1, "the rest": 12}, "states_at_the_fermi_level_per_eV_per_atom_of_its_element": {"Mn 3d": 0.66, "Rh 4d": 1.01, "Zn 3d": 0.022}}, "structure": {"cell": {"a": 3.907, "c": 14.22}, "sites": [["Mn", "2a", 0, 0, 0], ["Rh", "2b", 0, 0, 0.5], ["Rh", "8g", 0, 0.5, 0.1267], ["Zn", "4e", 0, 0, 0.2492]], "relaxed_in": "r²SCAN", "starting_structure": "a calculated one from the Alexandria database"}, "ground_state": {"method": "r²SCAN", "program": "our DFT code", "energy_above_hull_meV_per_atom": 57, "magnetic_order": "antiferromagnetic"}, "notes_on_the_results": {"notes": ["Within 1.5 eV of the Fermi level the density of states, per eV and atom and averaged over about 0.1 eV, is highest (1.64) at −0.90 eV. Within 1.5 eV of the Fermi level it is lowest (0.35) at the upper end of that range."]}, "run_times": {"this_property": ["Our DFT code, r²SCAN single point with density of states (16 atoms, 500 k-points, 2,601-point k-mesh for the density of states, spin-polarised): 3.2 min on 16 vCPUs (AMD EPYC)."]}}